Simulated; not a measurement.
{"material": "Mo on Ga₂AsSb(001)", "family": "semiconductors under one contact", "design": {"semiconductor": "Ga2AsSb", "face": "(001)", "contact": "Mo"}, "name": "Mo on Ga₂AsSb(001)", "semiconductor": "Ga2AsSb", "semiconductor_face": "(001)", "contact": "Mo", "contact_structure": "bcc", "contact_space_group": "Im-3m", "spin": "none, so any magnetic order is left out", "terminating_element": null, "segregated_element": null, "method": "Periodic cells of alternating semiconductor and contact, each with two interfaces and its own orientation of the contact, which takes the strain. The learned potential PET-MAD chose each cell's endings and arrangement. Our DFT code then relaxed all but the semiconductor's middle in r²SCAN (PAW, 480 eV). A barrier joins r²SCAN's Fermi level to the bulk's HSE06 band edges through the electrostatic potential in that middle, with spin–orbit coupling in the valence edge. It and the interface energy are means of the cell's two interfaces. The interface energy is against the bulk semiconductor and the strained contact, whose strain energy is the learned potential's, at the chemical potentials given, which are in the middle of any range that is left free, and against the pure element for any added atoms. That with no reservoir has each cell at the potentials that favour it least, of those that the two crystals allow with the difference between the two mixed elements held as given. A relaxation has settled once its forces are under 0.12 eV/Å and the next step promises under 0.03 eV, or once they are under 0.35 eV/Å and two steps have gained under 0.03 eV.", "check_against_measurements": {"summary": "The calculated electron barriers were compared with 84 published values, for cleanly laid metals and a few silicides on 16 semiconductors, and their difference between two semiconductors under one contact was 0.42 eV off (root mean square), or 0.38 eV without two partly finished cases. Diamond, SiC, GaN and ZnO were then set aside, as their barriers had been 0.6 to 1.2 eV off in separate checks of changing the contact, and on the other eleven it was 0.30 eV off, against 0.58 eV for predicting none, with barriers that were 0.16 eV too low on average, and nearly 0.4 eV on ZnS, ZnTe and CdTe. The difference between two contacts on one III–V crystal was worse than predicting none, and so was that between two nitrides or other such compounds on Si or Ge. On Ge, counting a later comparison, six of the seven contacts that were calculated under 0.35 eV measure 0.49 to 0.60. The ordered alloys, InAs, GaSb, AlSb, AlP, BP, BAs, BeTe, CdSe, the polar faces of CdS, compound contacts on any of these but Si and Ge, hole barriers, interface energies and the effect of changing the face are unchecked.", "properties": {"electron barrier": {"bar": "missed, with an error in a change of 0.42 eV, against a bar of 0.40 and 1.50 for predicting no change, once two partly finished cases are counted", "least_change_taken_as_resolved": "0.45 eV"}}, "failed": {"a barrier's change between two contacts on one III–V crystal": "an error in a change of 0.22 eV, against a bar of 0.40 and 0.17 for predicting no change", "a barrier's change between two nitrides or other such compounds on Si or Ge": "an error in a change of 0.36 eV, against a bar of 0.40 and 0.26 for predicting no change"}}, "notes": ["arsenic's chemical potential is against its layers as r²SCAN relaxed them, which lie much further apart than in grey arsenic", "every interface is clean and at 0 K; the search lets the outer 3 to 4 Å of each crystal mix, which for a reactive metal can take up most or all of the contact, as that may be only 11 Å thick", "the search is short and can miss the lowest arrangement, and the barriers have no image lowering or band bending", "the k-mesh is shifted to leave out the zone's centre, so states at a band's very edge aren't sampled; a negative barrier means that the Fermi level lies in the band, and its size is rough", "VASP supplied the band edges' small steps from the k-mesh to the true extrema, and the spin–orbit shift", "the two mixed elements' chemical potentials differ as the energies of formation of GaAs and GaSb do, or as nearly as the contact allows", "Ga₂AsSb is an ordered crystal, which stands for the alloy with equal parts", "a parent compound's calculated gap is 0.2 to 0.4 eV too narrow, so this crystal's is probably narrower than the real alloy's"], "caution": "Some of these results are doubtful; see the notes after them.", "electron_barrier_eV": 0.23, "hole_barrier_eV": 0.18, "hse06_band_gap_eV": 0.41, "interface_energy_J_per_m2": 1.29, "interface_energy_with_no_reservoir_J_per_m2": 1.31, "values_are": "means over the cells", "cells_without_a_result": 0, "barrier_standard_error_eV": 0.1, "barrier_standard_error_is": "from these cells' scatter", "chemical_potentials_against_the_elements_eV": {"Ga": -0.2, "As": -0.63, "Sb": -0.2, "Mo": 0.0}, "cells": [{"contact_face": "(100)", "contact_strains_percent": [-1.2, -1.2], "area_angstrom2": 87.2, "formula": "As24Ga43Mo73Sb20", "electron_barrier_eV": 0.4, "hole_barrier_eV": 0.01, "interface_energy_J_per_m2": 1.2, "depth_of_the_deepest_atom_whose_bonding_differs_from_the_bulks_angstrom": 4.2, "k_mesh": [4, 4, 1], "largest_force_eV_per_angstrom": 0.087, "relaxation_settled": true, "thickest_mixed_layer_angstrom": 1.4, "contact_atoms": 73, "contact_atoms_over_3.6_angstrom_from_the_semiconductors": 36, "structure_from_the_learned_potential": {"lattice_angstrom": [[4.176, 8.351, 0.0], [-8.351, 4.176, 0.0], [3.013, -2.342, 37.929]], "species": ["Mo", "Mo", "Mo", "Mo", "Mo", "Mo", "Mo", "Mo", "Mo", "Mo", "Mo", "Mo", "Mo", "Mo", "Mo", "Mo", "Mo", "Mo", "Mo", "Mo", "Mo", "Mo", "Mo", "Mo", "Mo", "Mo", "Mo", "As", "As", "As", "As", "As", "Ga", "Ga", "Ga", "Ga", "Ga", "Sb", "Sb", "Sb", "Sb", "Sb", "Ga", "Ga", "Ga", "Ga", "Ga", "As", "As", "As", "As", "As", "Ga", "Ga", "Ga", "Ga", "Ga", "Sb", "Sb", "Sb", "Sb", "Sb", "Ga", "Ga", "Ga", "Ga", "Ga", "As", "As", "As", "As", "As", "Ga", "Ga", "Ga", "Ga", "Ga", "Sb", "Sb", "Sb", "Sb", "Sb", "Ga", "Ga", "Ga", "Ga", "Ga", "As", "As", "As", "As", "As", "Ga", "Ga", "Ga", "Ga", "Ga", "Sb", "Sb", "Sb", "Sb", "Sb", "Ga", "Ga", "Ga", "Mo", "Ga", "Ga", "As", "Ga", "Ga", "Ga", "As", "As", "As", "Mo", "Mo", "Mo", "Mo", "Mo", "Mo", "Mo", "Mo", "Mo", "Mo", "Mo", "Mo", "Mo", "Mo", "Mo", "Mo", "Mo", "Mo", "Mo", "Mo", "Mo", "Mo", "Mo", "Mo", "Mo", "Mo", "Mo", "Mo", "Mo", "Mo", "Mo", "Mo", "Mo", "Mo", "Mo", "Mo", "Mo", "Mo", "Mo", "Mo", "Mo", "Mo", "Mo", "Mo", "Mo"], "cartesian_positions_angstrom": [[-3.122, 11.659, -17.728], [-1.722, 7.481, -17.723], [-3.117, 4.7, -17.71], [2.448, 8.878, -17.708], [-5.904, 6.095, -17.7], [-0.333, 10.266, -17.691], [-0.334, 3.31, -17.696], [-4.51, 8.874, -17.7], [1.062, 6.093, -17.696], [-2.425, 9.577, -16.129], [-5.205, 4.004, -16.111], [1.748, 4.006, -16.115], [3.138, 6.778, -16.096], [-3.83, 6.786, -16.091], [-2.419, 2.617, -16.098], [-1.024, 5.39, -16.082], [0.364, 1.236, -16.076], [0.364, 8.182, -16.085], [-3.098, 11.667, -14.597], [-1.729, 7.502, -14.589], [-5.919, 6.102, -14.537], [2.455, 8.894, -14.533], [-0.317, 3.361, -14.531], [1.101, 6.086, -14.528], [-4.517, 8.853, -14.524], [-3.145, 4.677, -14.522], [-0.33, 10.286, -14.524], [-2.364, 2.638, -13.197], [-2.476, 9.508, -13.188], [0.382, 8.11, -13.168], [1.762, 3.989, -13.138], [-5.327, 4.095, -13.064], [3.23, 6.842, -12.96], [-1.064, 5.528, -12.944], [-3.772, 6.702, -12.922], [0.268, 1.208, -12.829], [-1.917, 10.797, -11.11], [0.859, 2.045, -10.277], [-3.681, 2.065, -10.259], [-0.85, 6.194, -10.243], [-4.389, 10.606, -10.242], [-3.785, 6.286, -10.174], [-0.108, 4.077, -8.824], [-0.091, 8.39, -8.699], [-4.209, 8.428, -8.692], [-0.015, 0.161, -8.673], [-4.126, 4.064, -8.607], [-6.257, 4.178, -7.284], [2.021, 4.205, -7.372], [2.052, 8.334, -7.316], [-2.061, 4.121, -7.234], [-2.131, 8.403, -7.261], [-2.083, 10.477, -5.889], [-6.262, 6.292, -5.945], [2.091, 6.256, -5.935], [-2.1, 2.037, -5.895], [-2.083, 6.261, -5.916], [-4.176, 2.088, -4.326], [-4.176, 6.264, -4.326], [-4.176, 10.439, -4.326], [0.0, 2.088, -4.326], [0.0, 6.264, -4.326], [-4.176, 4.176, -2.748], [-4.176, 8.351, -2.748], [0.0, 0.0, -2.748], [0.0, 4.176, -2.748], [0.0, 8.351, -2.748], [-6.264, 4.176, -1.374], [2.088, 4.176, -1.374], [2.088, 8.351, -1.374], [-2.088, 4.176, -1.374], [-2.088, 8.351, -1.374], [-2.088, 10.439, 0.0], [-6.264, 6.264, 0.0], [2.088, 6.264, 0.0], [-2.088, 2.088, 0.0], [-2.088, 6.264, 0.0], [-4.176, 2.088, 1.579], [-4.176, 6.264, 1.579], [-4.176, 10.439, 1.579], [0.0, 2.088, 1.579], [0.0, 6.264, 1.579], [-4.176, 4.176, 3.158], [-4.176, 8.351, 3.158], [0.0, 0.0, 3.158], [0.0, 4.176, 3.158], [0.0, 8.351, 3.158], [-6.264, 4.176, 4.531], [2.088, 4.176, 4.531], [2.088, 8.351, 4.531], [-2.088, 4.176, 4.531], [-2.088, 8.351, 4.531], [-2.092, 10.374, 5.968], [-6.246, 6.264, 5.815], [2.029, 6.319, 5.93], [-2.121, 2.088, 6.003], [-1.926, 6.249, 5.873], [-4.124, 6.218, 7.338], [-0.0, 6.657, 7.592], [-4.186, 10.676, 7.541], [0.07, 1.968, 7.54], [-0.024, 10.262, 7.748], [0.821, 4.343, 8.417], [-5.391, 4.186, 8.412], [-4.989, 8.376, 8.502], [-7.781, 4.248, 9.49], [-0.053, 9.438, 10.609], [-0.083, 2.377, 10.707], [2.582, 7.993, 10.748], [-5.699, 5.163, 10.812], [1.311, 5.06, 10.826], [-2.964, 3.65, 10.835], [-1.448, 6.495, 10.869], [-4.37, 7.921, 10.858], [-2.746, 10.711, 10.886], [-2.19, 8.609, 12.162], [0.603, 7.261, 12.217], [-3.578, 5.85, 12.235], [-0.831, 4.406, 12.26], [-4.948, 10.017, 12.284], [-2.198, 1.636, 12.336], [-7.796, 4.425, 12.315], [-6.347, 7.204, 12.403], [-4.958, 3.017, 12.415], [-1.493, 6.528, 13.81], [1.282, 5.139, 13.811], [-0.094, 9.309, 13.836], [-4.267, 7.927, 13.847], [2.68, 7.926, 13.854], [-0.118, 2.346, 13.853], [-2.888, 10.708, 13.852], [-5.666, 5.135, 13.861], [-2.867, 3.754, 13.868], [-2.189, 8.612, 15.425], [0.591, 7.218, 15.434], [-0.8, 4.448, 15.438], [-3.575, 5.836, 15.434], [-4.976, 10.01, 15.449], [-2.189, 1.656, 15.472], [-7.76, 4.44, 15.471], [-6.368, 7.227, 15.495], [-4.974, 3.053, 15.504], [-1.491, 6.532, 17.014], [1.289, 5.141, 17.007], [-4.277, 7.925, 17.017], [-2.886, 3.75, 17.031], [-0.1, 2.359, 17.028], [-5.669, 5.142, 17.031], [-0.105, 9.31, 17.013], [2.678, 7.918, 17.027], [-2.886, 10.704, 17.023], [-3.583, 5.839, 18.647], [-0.797, 4.444, 18.657], [-6.367, 7.232, 18.672], [-4.978, 3.051, 18.674], [-2.194, 1.66, 18.659], [-7.759, 4.444, 18.661], [-2.191, 8.621, 18.653], [0.591, 7.225, 18.648], [-4.974, 10.01, 18.659]]}, "structure_relaxed_in_r2scan": {"lattice_angstrom": [[4.176, 8.351, 0.0], [-8.351, 4.176, 0.0], [3.025, -2.324, 37.792]], "species": ["Mo", "Mo", "Mo", "Mo", "Mo", "Mo", "Mo", "Mo", "Mo", "Mo", "Mo", "Mo", "Mo", "Mo", "Mo", "Mo", "Mo", "Mo", "Mo", "Mo", "Mo", "Mo", "Mo", "Mo", "Mo", "Mo", "Mo", "As", "As", "As", "As", "As", "Ga", "Ga", "Ga", "Ga", "Ga", "Sb", "Sb", "Sb", "Sb", "Sb", "Ga", "Ga", "Ga", "Ga", "Ga", "As", "As", "As", "As", "As", "Ga", "Ga", "Ga", "Ga", "Ga", "Sb", "Sb", "Sb", "Sb", "Sb", "Ga", "Ga", "Ga", "Ga", "Ga", "As", "As", "As", "As", "As", "Ga", "Ga", "Ga", "Ga", "Ga", "Sb", "Sb", "Sb", "Sb", "Sb", "Ga", "Ga", "Ga", "Ga", "Ga", "As", "As", "As", "As", "As", "Ga", "Ga", "Ga", "Ga", "Ga", "Sb", "Sb", "Sb", "Sb", "Sb", "Ga", "Ga", "Ga", "Mo", "Ga", "Ga", "As", "Ga", "Ga", "Ga", "As", "As", "As", "Mo", "Mo", "Mo", "Mo", "Mo", "Mo", "Mo", "Mo", "Mo", "Mo", "Mo", "Mo", "Mo", "Mo", "Mo", "Mo", "Mo", "Mo", "Mo", "Mo", "Mo", "Mo", "Mo", "Mo", "Mo", "Mo", "Mo", "Mo", "Mo", "Mo", "Mo", "Mo", "Mo", "Mo", "Mo", "Mo", "Mo", "Mo", "Mo", "Mo", "Mo", "Mo", "Mo", "Mo", "Mo"], "cartesian_positions_angstrom": [[-3.124, 11.665, -17.629], [-1.728, 7.49, -17.635], [-3.119, 4.711, -17.608], [2.449, 8.883, -17.618], [-5.904, 6.102, -17.612], [-0.333, 10.275, -17.597], [-0.335, 3.315, -17.609], [-4.518, 8.881, -17.623], [1.055, 6.1, -17.63], [-2.421, 9.586, -16.023], [-5.201, 4.004, -15.991], [1.739, 4.012, -16.008], [3.145, 6.788, -16.016], [-3.824, 6.788, -16.013], [-2.418, 2.62, -15.979], [-1.024, 5.395, -16.006], [0.364, 1.238, -15.989], [0.372, 8.189, -16.0], [-3.08, 11.654, -14.537], [-1.718, 7.521, -14.559], [-5.915, 6.12, -14.499], [2.423, 8.888, -14.486], [-0.314, 3.353, -14.467], [1.091, 6.092, -14.508], [-4.533, 8.86, -14.503], [-3.14, 4.66, -14.462], [-0.329, 10.272, -14.414], [-2.356, 2.609, -13.062], [-2.511, 9.488, -13.098], [0.37, 8.071, -13.018], [1.749, 4.011, -12.981], [-5.31, 4.136, -12.969], [3.223, 6.837, -12.88], [-1.066, 5.541, -12.895], [-3.761, 6.733, -12.879], [0.288, 1.185, -12.83], [-1.868, 10.739, -11.05], [0.802, 2.046, -10.311], [-3.619, 2.037, -10.213], [-0.808, 6.194, -10.261], [-4.388, 10.593, -10.245], [-3.721, 6.295, -10.189], [-0.108, 4.074, -8.813], [-0.072, 8.342, -8.677], [-4.198, 8.41, -8.677], [-0.016, 0.158, -8.667], [-4.108, 4.094, -8.618], [-6.253, 4.174, -7.298], [2.024, 4.184, -7.368], [2.061, 8.323, -7.293], [-2.057, 4.129, -7.222], [-2.123, 8.405, -7.255], [-2.078, 10.48, -5.887], [-6.261, 6.28, -5.94], [2.092, 6.236, -5.926], [-2.105, 2.038, -5.888], [-2.083, 6.268, -5.91], [-4.176, 2.088, -4.326], [-4.176, 6.264, -4.326], [-4.176, 10.439, -4.326], [0.0, 2.088, -4.326], [0.0, 6.264, -4.326], [-4.176, 4.176, -2.748], [-4.176, 8.351, -2.748], [0.0, 0.0, -2.748], [0.0, 4.176, -2.748], [0.0, 8.351, -2.748], [-6.264, 4.176, -1.374], [2.088, 4.176, -1.374], [2.088, 8.351, -1.374], [-2.088, 4.176, -1.374], [-2.088, 8.351, -1.374], [-2.088, 10.439, 0.0], [-6.264, 6.264, 0.0], [2.088, 6.264, 0.0], [-2.088, 2.088, 0.0], [-2.088, 6.264, 0.0], [-4.176, 2.088, 1.579], [-4.176, 6.264, 1.579], [-4.176, 10.439, 1.579], [0.0, 2.088, 1.579], [0.0, 6.264, 1.579], [-4.176, 4.176, 3.158], [-4.176, 8.351, 3.158], [0.0, 0.0, 3.158], [0.0, 4.176, 3.158], [0.0, 8.351, 3.158], [-6.264, 4.176, 4.531], [2.088, 4.176, 4.531], [2.088, 8.351, 4.531], [-2.088, 4.176, 4.531], [-2.088, 8.351, 4.531], [-2.072, 10.37, 5.979], [-6.227, 6.265, 5.824], [2.039, 6.312, 5.937], [-2.119, 2.079, 6.014], [-1.96, 6.258, 5.862], [-4.111, 6.196, 7.368], [-0.039, 6.674, 7.581], [-4.184, 10.7, 7.524], [0.086, 1.97, 7.553], [-0.012, 10.172, 7.796], [0.837, 4.367, 8.42], [-5.388, 4.146, 8.429], [-4.944, 8.386, 8.504], [-7.8, 4.249, 9.465], [-0.042, 9.473, 10.615], [-0.101, 2.39, 10.718], [2.6, 8.044, 10.779], [-5.688, 5.129, 10.806], [1.28, 5.096, 10.799], [-2.968, 3.688, 10.837], [-1.428, 6.56, 10.763], [-4.348, 7.933, 10.86], [-2.717, 10.756, 10.907], [-2.194, 8.628, 12.195], [0.598, 7.286, 12.242], [-3.572, 5.885, 12.248], [-0.832, 4.468, 12.257], [-4.939, 10.081, 12.226], [-2.182, 1.676, 12.357], [-7.792, 4.446, 12.37], [-6.356, 7.223, 12.375], [-4.961, 3.059, 12.441], [-1.498, 6.54, 13.758], [1.29, 5.163, 13.778], [-0.104, 9.324, 13.832], [-4.281, 7.95, 13.793], [2.681, 7.952, 13.821], [-0.104, 2.373, 13.831], [-2.893, 10.727, 13.828], [-5.667, 5.163, 13.838], [-2.87, 3.774, 13.842], [-2.189, 8.634, 15.4], [0.592, 7.247, 15.41], [-0.797, 4.474, 15.418], [-3.577, 5.859, 15.415], [-4.974, 10.036, 15.413], [-2.183, 1.682, 15.456], [-7.759, 4.465, 15.466], [-6.371, 7.251, 15.453], [-4.971, 3.075, 15.475], [-1.492, 6.561, 16.971], [1.296, 5.166, 16.966], [-4.273, 7.951, 16.96], [-2.88, 3.778, 16.996], [-0.096, 2.386, 17.0], [-5.663, 5.169, 16.995], [-0.102, 9.334, 16.98], [2.681, 7.942, 16.992], [-2.884, 10.725, 16.983], [-3.577, 5.863, 18.608], [-0.79, 4.468, 18.614], [-6.363, 7.255, 18.631], [-4.967, 3.081, 18.641], [-2.187, 1.686, 18.64], [-7.756, 4.472, 18.638], [-2.183, 8.65, 18.604], [0.6, 7.254, 18.614], [-4.971, 10.04, 18.619]]}}, {"contact_face": "(110)", "contact_strains_percent": [2.6, -3.2], "area_angstrom2": 104.6, "formula": "As29Ga49Mo90Sb24", "electron_barrier_eV": 0.29, "hole_barrier_eV": 0.12, "interface_energy_J_per_m2": 1.39, "rough_electron_barriers_at_the_semiconductors_upper_and_lower_faces_from_the_field_in_its_middle_eV": [0.46, 0.12], "depth_of_the_deepest_atom_whose_bonding_differs_from_the_bulks_angstrom": 4.4, "k_mesh": [4, 2, 1], "largest_force_eV_per_angstrom": 0.135, "relaxation_settled": true, "thickest_mixed_layer_angstrom": 0.2, "contact_atoms": 90, "contact_atoms_over_3.6_angstrom_from_the_semiconductors": 56, "structure_from_the_learned_potential": {"lattice_angstrom": [[-8.351, 0.0, 0.0], [-4.176, -12.527, 0.0], [1.465, -1.525, 38.129]], "species": ["Mo", "Mo", "Mo", "Mo", "Mo", "Mo", "Mo", "Mo", "Mo", "Mo", "Mo", "Mo", "Mo", "Mo", "Mo", "Mo", "Mo", "Mo", "Mo", "Mo", "Mo", "Mo", "Mo", "Mo", "Mo", "Mo", "Mo", "Mo", "Mo", "Mo", "As", "As", "Ga", "As", "Mo", "As", "Ga", "Ga", "As", "Ga", "Ga", "Ga", "Sb", "Sb", "Sb", "Sb", "Sb", "Sb", "Ga", "Ga", "Ga", "Ga", "Ga", "Ga", "As", "As", "As", "As", "As", "As", "Ga", "Ga", "Ga", "Ga", "Ga", "Ga", "Sb", "Sb", "Sb", "Sb", "Sb", "Sb", "Ga", "Ga", "Ga", "Ga", "Ga", "Ga", "As", "As", "As", "As", "As", "As", "Ga", "Ga", "Ga", "Ga", "Ga", "Ga", "Sb", "Sb", "Sb", "Sb", "Sb", "Sb", "Ga", "Ga", "Ga", "Ga", "Ga", "Ga", "As", "As", "As", "As", "As", "As", "Ga", "Ga", "Ga", "Ga", "Ga", "Ga", "Sb", "Sb", "Sb", "Sb", "Sb", "Sb", "Ga", "Ga", "Ga", "Ga", "Ga", "Ga", "As", "As", "As", "As", "As", "As", "Mo", "Mo", "Mo", "Mo", "Mo", "Ga", "Mo", "Mo", "Mo", "Mo", "Mo", "Mo", "Mo", "Mo", "Mo", "Mo", "Mo", "Mo", "Mo", "Mo", "Mo", "Mo", "Mo", "Mo", "Mo", "Mo", "Mo", "Mo", "Mo", "Mo", "Mo", "Mo", "Mo", "Mo", "Mo", "Mo", "Mo", "Mo", "Mo", "Mo", "Mo", "Mo", "Mo", "Mo", "Mo", "Mo", "Mo", "Mo", "Mo", "Mo", "Mo", "Mo", "Mo", "Mo", "Mo", "Mo", "Mo", "Mo", "Mo", "Mo"], "cartesian_positions_angstrom": [[-10.444, -9.435, -17.044], [-3.736, -4.431, -16.996], [-9.589, -11.962, -16.998], [-4.331, -11.113, -17.001], [-5.18, -8.602, -16.997], [-7.367, -10.287, -16.987], [-2.93, -6.934, -16.995], [-1.537, -2.764, -16.974], [-8.207, -7.75, -16.98], [-7.635, -1.11, -16.951], [-6.808, -3.614, -16.939], [-9.017, -5.255, -16.946], [-4.594, -1.903, -16.924], [-2.371, -0.259, -16.938], [-5.98, -6.101, -16.92], [-8.894, -9.841, -14.882], [-3.607, -9.005, -14.881], [-11.033, -11.517, -14.818], [-0.821, -0.631, -14.781], [-5.237, -4.043, -14.753], [-2.245, -4.936, -14.787], [-4.463, -6.531, -14.767], [-6.111, -1.514, -14.748], [-3.048, -2.372, -14.744], [-5.811, -10.66, -14.732], [-9.778, -7.35, -14.733], [-7.521, -5.694, -14.692], [-6.738, -8.15, -14.699], [-8.404, -3.137, -14.615], [-8.062, -12.332, -14.563], [-10.364, -9.202, -12.845], [-1.873, -3.534, -12.758], [-5.082, -8.712, -12.777], [-6.758, -3.817, -12.721], [-3.988, -11.048, -12.678], [-6.262, -12.32, -12.668], [-7.622, -9.92, -12.682], [-4.51, -2.236, -12.597], [-9.988, -12.43, -12.554], [-8.021, -1.344, -12.512], [-2.073, -6.195, -12.323], [-6.354, -6.481, -12.339], [-4.197, -6.301, -10.59], [-8.372, -6.303, -10.498], [-8.968, -2.071, -10.066], [-3.56, -2.095, -10.084], [-7.564, -10.39, -10.055], [-4.642, -10.494, -10.041], [-4.135, -4.306, -8.758], [-8.389, -4.301, -8.764], [-4.182, -8.258, -8.736], [-4.109, 0.004, -8.62], [-8.281, -8.24, -8.705], [-0.139, -0.044, -8.485], [-10.419, -8.365, -7.379], [-2.086, -4.285, -7.292], [-6.23, -8.23, -7.266], [-6.263, -4.155, -7.405], [-10.446, -12.52, -7.351], [-6.322, -12.52, -7.078], [-10.437, -10.426, -5.943], [-10.436, -6.334, -5.907], [-6.266, -10.336, -5.868], [-6.261, -6.179, -5.906], [-6.256, -2.092, -5.95], [-2.096, -2.175, -5.872], [-8.351, -10.439, -4.326], [-8.351, -6.264, -4.326], [-4.176, -10.439, -4.326], [-4.176, -6.264, -4.326], [-4.176, -2.088, -4.326], [-8.351, -2.088, -4.326], [-8.351, -8.351, -2.748], [-8.351, -4.176, -2.748], [-4.176, -8.351, -2.748], [-4.176, -4.176, -2.748], [-8.351, -12.527, -2.748], [0.0, 0.0, -2.748], [-10.439, -8.351, -1.374], [-2.088, -4.176, -1.374], [-6.264, -8.351, -1.374], [-6.264, -4.176, -1.374], [-10.439, -12.527, -1.374], [-6.264, -12.527, -1.374], [-10.439, -10.439, 0.0], [-10.439, -6.264, 0.0], [-6.264, -10.439, 0.0], [-6.264, -6.264, 0.0], [-6.264, -2.088, 0.0], [-2.088, -2.088, 0.0], [-8.351, -10.439, 1.579], [-8.351, -6.264, 1.579], [-4.176, -10.439, 1.579], [-4.176, -6.264, 1.579], [-4.176, -2.088, 1.579], [-8.351, -2.088, 1.579], [-8.351, -8.351, 3.158], [-8.351, -4.176, 3.158], [-4.176, -8.351, 3.158], [-4.176, -4.176, 3.158], [-8.351, -12.527, 3.158], [0.0, 0.0, 3.158], [-10.439, -8.351, 4.531], [-2.088, -4.176, 4.531], [-6.264, -8.351, 4.531], [-6.264, -4.176, 4.531], [-10.439, -12.527, 4.531], [-6.264, -12.527, 4.531], [-10.507, -10.442, 5.96], [-10.384, -6.242, 5.903], [-6.191, -10.442, 5.95], [-6.424, -6.233, 5.922], [-6.178, -2.087, 5.883], [-2.102, -2.087, 5.916], [-4.155, -2.632, 7.424], [-4.219, -6.106, 7.412], [-8.427, -6.695, 7.552], [-8.282, -1.907, 7.464], [-8.342, -10.348, 7.502], [-4.176, -10.72, 7.696], [-4.072, -0.28, 8.354], [-8.316, -4.296, 8.455], [-4.309, -8.349, 8.727], [-8.258, -0.265, 9.751], [-3.919, -5.245, 9.978], [-8.3, -9.578, 10.129], [-6.32, -7.928, 10.148], [-10.741, -7.678, 10.156], [-2.422, -0.51, 10.256], [-6.644, -4.26, 10.312], [-1.614, -3.918, 10.307], [-5.558, -0.322, 10.363], [-4.454, -7.601, 12.035], [-0.948, -1.78, 12.079], [-2.201, -5.959, 12.122], [-7.476, -6.771, 12.136], [-6.196, -2.549, 12.172], [-3.663, -10.123, 12.214], [-5.26, -5.117, 12.225], [-7.163, -0.123, 12.232], [-3.186, -3.444, 12.236], [-8.363, -4.293, 12.241], [-9.051, -10.984, 12.246], [-5.935, -11.719, 12.274], [-3.978, -0.97, 12.252], [-9.719, -8.506, 12.245], [-6.688, -9.341, 12.284], [-6.031, -7.197, 14.371], [-2.989, -8.073, 14.362], [-2.406, -1.37, 14.411], [-7.719, -2.202, 14.409], [-9.094, -6.374, 14.396], [-1.61, -3.855, 14.405], [-3.785, -5.569, 14.405], [-7.441, -11.404, 14.432], [-6.865, -4.699, 14.426], [-4.39, -12.2, 14.43], [-4.683, -3.032, 14.436], [-10.474, -10.564, 14.448], [-5.195, -9.683, 14.444], [-8.248, -8.861, 14.441], [-5.515, -0.535, 14.464], [-7.562, -6.783, 16.662], [-9.797, -8.451, 16.664], [-3.679, -10.127, 16.672], [-6.196, -2.624, 16.67], [-8.413, -4.287, 16.671], [-2.279, -5.966, 16.636], [-4.498, -7.613, 16.676], [-6.729, -9.286, 16.64], [-8.973, -10.96, 16.666], [-7.036, -0.122, 16.671], [-0.902, -1.784, 16.656], [-3.127, -3.457, 16.665], [-5.342, -5.13, 16.661], [-5.911, -11.804, 16.674], [-3.964, -0.953, 16.678], [-9.108, -6.372, 18.916], [-2.988, -8.036, 18.895], [-5.205, -9.7, 18.913], [-7.726, -2.203, 18.915], [-1.596, -3.865, 18.911], [-3.822, -5.535, 18.938], [-6.045, -7.203, 18.907], [-8.268, -8.864, 18.908], [-10.5, -10.551, 18.882], [-4.384, -12.232, 18.91], [-2.436, -1.374, 18.919], [-4.665, -3.047, 18.926], [-6.886, -4.701, 18.915], [-7.419, -11.379, 18.9], [-5.495, -0.539, 18.896]]}, "structure_relaxed_in_r2scan": {"lattice_angstrom": [[-8.351, 0.0, 0.0], [-4.176, -12.527, 0.0], [1.423, -1.558, 38.117]], "species": ["Mo", "Mo", "Mo", "Mo", "Mo", "Mo", "Mo", "Mo", "Mo", "Mo", "Mo", "Mo", "Mo", "Mo", "Mo", "Mo", "Mo", "Mo", "Mo", "Mo", "Mo", "Mo", "Mo", "Mo", "Mo", "Mo", "Mo", "Mo", "Mo", "Mo", "As", "As", "Ga", "As", "Mo", "As", "Ga", "Ga", "As", "Ga", "Ga", "Ga", "Sb", "Sb", "Sb", "Sb", "Sb", "Sb", "Ga", "Ga", "Ga", "Ga", "Ga", "Ga", "As", "As", "As", "As", "As", "As", "Ga", "Ga", "Ga", "Ga", "Ga", "Ga", "Sb", "Sb", "Sb", "Sb", "Sb", "Sb", "Ga", "Ga", "Ga", "Ga", "Ga", "Ga", "As", "As", "As", "As", "As", "As", "Ga", "Ga", "Ga", "Ga", "Ga", "Ga", "Sb", "Sb", "Sb", "Sb", "Sb", "Sb", "Ga", "Ga", "Ga", "Ga", "Ga", "Ga", "As", "As", "As", "As", "As", "As", "Ga", "Ga", "Ga", "Ga", "Ga", "Ga", "Sb", "Sb", "Sb", "Sb", "Sb", "Sb", "Ga", "Ga", "Ga", "Ga", "Ga", "Ga", "As", "As", "As", "As", "As", "As", "Mo", "Mo", "Mo", "Mo", "Mo", "Ga", "Mo", "Mo", "Mo", "Mo", "Mo", "Mo", "Mo", "Mo", "Mo", "Mo", "Mo", "Mo", "Mo", "Mo", "Mo", "Mo", "Mo", "Mo", "Mo", "Mo", "Mo", "Mo", "Mo", "Mo", "Mo", "Mo", "Mo", "Mo", "Mo", "Mo", "Mo", "Mo", "Mo", "Mo", "Mo", "Mo", "Mo", "Mo", "Mo", "Mo", "Mo", "Mo", "Mo", "Mo", "Mo", "Mo", "Mo", "Mo", "Mo", "Mo", "Mo", "Mo", "Mo", "Mo"], "cartesian_positions_angstrom": [[-10.406, -9.424, -17.032], [-3.667, -4.397, -17.005], [-9.532, -11.928, -17.006], [-4.265, -11.07, -17.014], [-5.14, -8.573, -16.987], [-7.319, -10.252, -17.006], [-2.872, -6.922, -16.982], [-1.466, -2.73, -16.971], [-8.174, -7.735, -16.966], [-7.568, -1.077, -16.98], [-6.739, -3.584, -16.965], [-8.967, -5.219, -16.949], [-4.52, -1.884, -16.95], [-2.309, -0.225, -16.957], [-5.921, -6.071, -16.938], [-8.877, -9.811, -14.85], [-3.547, -8.98, -14.844], [-11.022, -11.518, -14.816], [-0.716, -0.6, -14.8], [-5.193, -4.004, -14.797], [-2.202, -4.932, -14.797], [-4.417, -6.506, -14.761], [-6.026, -1.468, -14.781], [-2.943, -2.331, -14.754], [-5.768, -10.653, -14.729], [-9.724, -7.327, -14.718], [-7.451, -5.665, -14.728], [-6.675, -8.125, -14.705], [-8.325, -3.13, -14.668], [-8.012, -12.323, -14.651], [-10.328, -9.142, -12.78], [-1.763, -3.523, -12.775], [-5.064, -8.639, -12.716], [-6.708, -3.949, -12.726], [-4.05, -11.0, -12.72], [-6.244, -12.414, -12.699], [-7.546, -9.977, -12.674], [-4.445, -2.302, -12.634], [-10.006, -12.438, -12.559], [-7.931, -1.44, -12.517], [-2.187, -6.194, -12.32], [-6.612, -6.567, -12.262], [-4.309, -6.325, -10.606], [-8.54, -6.338, -10.429], [-8.99, -2.052, -10.09], [-3.583, -2.112, -10.109], [-7.531, -10.388, -10.07], [-4.63, -10.487, -10.049], [-4.173, -4.319, -8.762], [-8.418, -4.287, -8.761], [-4.193, -8.258, -8.732], [-4.096, 0.008, -8.632], [-8.312, -8.276, -8.67], [-0.144, -0.026, -8.478], [-10.441, -8.389, -7.347], [-2.113, -4.299, -7.295], [-6.242, -8.229, -7.261], [-6.289, -4.158, -7.397], [-10.438, -12.529, -7.345], [-6.329, -12.531, -7.071], [-10.443, -10.449, -5.93], [-10.436, -6.343, -5.902], [-6.267, -10.339, -5.873], [-6.265, -6.177, -5.9], [-6.254, -2.093, -5.949], [-2.102, -2.194, -5.88], [-8.351, -10.439, -4.326], [-8.351, -6.264, -4.326], [-4.176, -10.439, -4.326], [-4.176, -6.264, -4.326], [-4.176, -2.088, -4.326], [-8.351, -2.088, -4.326], [-8.351, -8.351, -2.748], [-8.351, -4.176, -2.748], [-4.176, -8.351, -2.748], [-4.176, -4.176, -2.748], [-8.351, -12.527, -2.748], [0.0, 0.0, -2.748], [-10.439, -8.351, -1.374], [-2.088, -4.176, -1.374], [-6.264, -8.351, -1.374], [-6.264, -4.176, -1.374], [-10.439, -12.527, -1.374], [-6.264, -12.527, -1.374], [-10.439, -10.439, 0.0], [-10.439, -6.264, 0.0], [-6.264, -10.439, 0.0], [-6.264, -6.264, 0.0], [-6.264, -2.088, 0.0], [-2.088, -2.088, 0.0], [-8.351, -10.439, 1.579], [-8.351, -6.264, 1.579], [-4.176, -10.439, 1.579], [-4.176, -6.264, 1.579], [-4.176, -2.088, 1.579], [-8.351, -2.088, 1.579], [-8.351, -8.351, 3.158], [-8.351, -4.176, 3.158], [-4.176, -8.351, 3.158], [-4.176, -4.176, 3.158], [-8.351, -12.527, 3.158], [0.0, 0.0, 3.158], [-10.439, -8.351, 4.531], [-2.088, -4.176, 4.531], [-6.264, -8.351, 4.531], [-6.264, -4.176, 4.531], [-10.439, -12.527, 4.531], [-6.264, -12.527, 4.531], [-10.518, -10.444, 5.972], [-10.396, -6.247, 5.901], [-6.172, -10.448, 5.96], [-6.415, -6.238, 5.916], [-6.161, -2.085, 5.875], [-2.124, -2.087, 5.918], [-4.167, -2.652, 7.448], [-4.224, -6.138, 7.44], [-8.429, -6.734, 7.522], [-8.277, -1.959, 7.455], [-8.334, -10.337, 7.505], [-4.175, -10.754, 7.729], [-4.084, -0.277, 8.326], [-8.323, -4.344, 8.435], [-4.341, -8.386, 8.763], [-8.242, -0.372, 9.72], [-3.94, -5.337, 10.01], [-8.306, -9.654, 10.101], [-6.357, -7.925, 10.166], [-10.753, -7.666, 10.158], [-2.415, -0.555, 10.232], [-6.654, -4.29, 10.292], [-1.63, -3.949, 10.292], [-5.533, -0.279, 10.353], [-4.429, -7.593, 12.06], [-0.952, -1.793, 12.104], [-2.221, -5.939, 12.164], [-7.51, -6.786, 12.156], [-6.176, -2.561, 12.179], [-3.662, -10.148, 12.224], [-5.287, -5.115, 12.253], [-7.159, -0.168, 12.229], [-3.161, -3.46, 12.251], [-8.35, -4.306, 12.238], [-9.042, -10.974, 12.234], [-5.944, -11.757, 12.28], [-3.957, -0.975, 12.242], [-9.696, -8.482, 12.249], [-6.677, -9.356, 12.29], [-6.027, -7.204, 14.395], [-2.964, -8.081, 14.37], [-2.403, -1.381, 14.43], [-7.712, -2.218, 14.419], [-9.093, -6.37, 14.406], [-1.604, -3.852, 14.426], [-3.776, -5.571, 14.413], [-7.439, -11.425, 14.43], [-6.866, -4.711, 14.44], [-4.394, -12.196, 14.422], [-4.686, -3.028, 14.429], [-10.471, -10.591, 14.462], [-5.193, -9.674, 14.454], [-8.234, -8.872, 14.437], [-5.507, -0.534, 14.463], [-7.552, -6.799, 16.655], [-9.79, -8.462, 16.656], [-3.671, -10.129, 16.679], [-6.183, -2.623, 16.655], [-8.4, -4.295, 16.656], [-2.263, -5.974, 16.613], [-4.487, -7.619, 16.658], [-6.726, -9.295, 16.647], [-8.964, -10.958, 16.662], [-7.032, -0.132, 16.666], [-0.888, -1.78, 16.642], [-3.114, -3.468, 16.656], [-5.333, -5.134, 16.653], [-5.9, -11.794, 16.676], [-3.954, -0.949, 16.665], [-9.096, -6.381, 18.914], [-2.974, -8.039, 18.9], [-5.192, -9.698, 18.914], [-7.709, -2.21, 18.906], [-1.57, -3.872, 18.896], [-3.8, -5.547, 18.922], [-6.039, -7.212, 18.906], [-8.257, -8.87, 18.911], [-10.491, -10.553, 18.888], [-4.373, -12.232, 18.915], [-2.422, -1.379, 18.905], [-4.636, -3.055, 18.915], [-6.868, -4.712, 18.907], [-7.417, -11.382, 18.903], [-5.483, -0.54, 18.883]]}}, {"contact_face": "(110)", "contact_strains_percent": [4.8, -1.2], "area_angstrom2": 87.2, "formula": "As20Ga41Mo67Sb21", "electron_barrier_eV": -0.07, "hole_barrier_eV": 0.48, "interface_energy_J_per_m2": 1.35, "rough_electron_barriers_at_the_semiconductors_upper_and_lower_faces_from_the_field_in_its_middle_eV": [-0.18, 0.04], "k_mesh": [4, 4, 1], "largest_force_eV_per_angstrom": 0.055, "relaxation_settled": true, "thickest_mixed_layer_angstrom": 0.2, "contact_atoms": 67, "contact_atoms_over_3.6_angstrom_from_the_semiconductors": 30, "structure_from_the_learned_potential": {"lattice_angstrom": [[4.176, 8.351, 0.0], [-8.351, 4.176, 0.0], [-2.196, 3.787, 36.086]], "species": ["Mo", "Mo", "Mo", "Mo", "Mo", "Mo", "Mo", "Mo", "Mo", "Mo", "Mo", "Mo", "Ga", "Mo", "Mo", "Mo", "Mo", "Ga", "Ga", "Mo", "Mo", "Mo", "Mo", "Mo", "Sb", "Sb", "Sb", "Sb", "Sb", "Sb", "Ga", "Ga", "Ga", "Ga", "Ga", "As", "As", "As", "As", "As", "Ga", "Ga", "Ga", "Ga", "Ga", "Sb", "Sb", "Sb", "Sb", "Sb", "Ga", "Ga", "Ga", "Ga", "Ga", "As", "As", "As", "As", "As", "Ga", "Ga", "Ga", "Ga", "Ga", "Sb", "Sb", "Sb", "Sb", "Sb", "Ga", "Ga", "Ga", "Ga", "Ga", "As", "As", "As", "As", "As", "Ga", "Ga", "Ga", "Ga", "Ga", "Sb", "Sb", "Sb", "Sb", "Sb", "Ga", "Ga", "Ga", "Ga", "Ga", "Ga", "As", "As", "As", "As", "As", "Mo", "Mo", "Mo", "Mo", "Mo", "Mo", "Mo", "Ga", "Mo", "Ga", "Mo", "Mo", "Mo", "Mo", "Mo", "Mo", "Mo", "Mo", "Mo", "Mo", "Mo", "Mo", "Mo", "Mo", "Mo", "Mo", "Mo", "Mo", "Mo", "Mo", "Mo", "Mo", "Mo", "Mo", "Mo", "Mo", "Mo", "Mo", "Mo", "Mo", "Mo", "Mo", "Mo", "Mo", "Mo", "Mo", "Mo", "Mo"], "cartesian_positions_angstrom": [[-4.032, 7.886, -15.058], [-6.16, 3.709, -15.025], [1.485, 5.14, -14.991], [-3.748, 5.123, -14.994], [-0.626, 0.947, -14.95], [-0.92, 3.701, -14.958], [-1.32, 6.505, -14.972], [-6.515, 6.511, -14.93], [-1.629, 9.287, -14.964], [-4.435, 10.694, -14.896], [-3.368, 2.364, -14.891], [1.155, 7.916, -14.906], [-5.35, 8.451, -12.895], [0.048, 5.852, -12.875], [-5.051, 5.739, -12.872], [-3.032, 10.0, -12.863], [-4.871, 3.067, -12.832], [-2.348, 4.377, -12.788], [-7.495, 4.453, -12.753], [0.466, 3.079, -12.785], [-0.265, 8.616, -12.802], [-2.754, 7.246, -12.807], [2.529, 7.191, -12.753], [-1.952, 1.568, -12.675], [1.384, 5.002, -10.718], [-1.108, 6.889, -10.603], [-3.829, 2.06, -10.484], [-4.125, 10.465, -10.4], [-0.368, 2.052, -10.341], [-4.218, 6.325, -10.332], [-4.055, 4.18, -8.762], [-4.165, 12.511, -8.72], [-4.23, 8.391, -8.652], [-0.067, 8.469, -8.682], [0.001, 4.045, -8.564], [-6.216, 4.174, -7.386], [2.09, 4.124, -7.212], [2.068, 8.298, -7.346], [-2.088, 4.221, -7.251], [-2.119, 8.429, -7.281], [-2.09, 10.495, -5.908], [-6.25, 6.204, -5.895], [2.081, 6.251, -5.896], [-2.091, 2.066, -5.925], [-2.089, 6.326, -5.896], [-4.176, 2.088, -4.326], [-4.176, 6.264, -4.326], [-4.176, 10.439, -4.326], [0.0, 2.088, -4.326], [0.0, 6.264, -4.326], [-4.176, 4.176, -2.748], [-4.176, 8.351, -2.748], [0.0, 0.0, -2.748], [0.0, 4.176, -2.748], [0.0, 8.351, -2.748], [-6.264, 4.176, -1.374], [2.088, 4.176, -1.374], [2.088, 8.351, -1.374], [-2.088, 4.176, -1.374], [-2.088, 8.351, -1.374], [-2.088, 10.439, 0.0], [-6.264, 6.264, 0.0], [2.088, 6.264, 0.0], [-2.088, 2.088, 0.0], [-2.088, 6.264, 0.0], [-4.176, 2.088, 1.579], [-4.176, 6.264, 1.579], [-4.176, 10.439, 1.579], [0.0, 2.088, 1.579], [0.0, 6.264, 1.579], [-4.176, 4.176, 3.158], [-4.176, 8.351, 3.158], [0.0, 0.0, 3.158], [0.0, 4.176, 3.158], [0.0, 8.351, 3.158], [-6.264, 4.176, 4.531], [2.088, 4.176, 4.531], [2.088, 8.351, 4.531], [-2.088, 4.176, 4.531], [-2.088, 8.351, 4.531], [-2.124, 10.439, 5.977], [-6.18, 6.262, 5.835], [2.05, 6.281, 5.945], [-2.145, 2.097, 5.865], [-2.068, 6.258, 5.976], [0.041, 2.078, 7.246], [-4.181, 2.688, 7.495], [-4.152, 5.657, 7.51], [-4.292, 9.907, 7.508], [0.015, 6.39, 7.691], [-4.016, 12.342, 8.467], [0.107, 4.043, 8.942], [-3.6, 6.23, 10.116], [0.42, 7.715, 10.117], [-4.261, 2.21, 10.17], [-5.096, 10.07, 10.223], [-2.419, 8.705, 10.245], [-6.295, 7.596, 10.284], [2.775, 8.844, 10.302], [-1.899, 3.758, 10.323], [-6.674, 3.587, 10.384], [-2.392, 1.974, 12.187], [-3.405, 10.248, 12.228], [0.046, 3.337, 12.23], [-0.668, 8.904, 12.248], [-8.006, 4.758, 12.267], [2.102, 7.393, 12.297], [-2.884, 4.826, 12.352], [-0.371, 6.094, 12.319], [-3.066, 7.465, 12.409], [-5.526, 6.141, 12.386], [-5.192, 3.41, 12.385], [-5.942, 8.946, 12.436], [-1.055, 1.252, 14.425], [0.701, 8.199, 14.442], [-1.394, 4.045, 14.456], [-2.062, 9.614, 14.472], [-6.609, 4.061, 14.464], [-4.853, 11.023, 14.479], [-4.533, 8.19, 14.496], [-3.824, 2.636, 14.49], [-7.012, 6.823, 14.508], [1.04, 5.412, 14.528], [-1.734, 6.842, 14.531], [-4.173, 5.423, 14.605], [-3.47, 10.304, 16.651], [-5.581, 6.116, 16.696], [-8.012, 4.733, 16.712], [2.094, 7.516, 16.671], [-5.92, 8.911, 16.706], [-0.014, 3.33, 16.688], [-2.436, 1.944, 16.667], [-0.698, 8.906, 16.704], [-0.349, 6.123, 16.697], [-2.786, 4.736, 16.701], [-5.221, 3.322, 16.714], [-3.119, 7.53, 16.726], [-4.875, 10.991, 18.904], [-6.971, 6.82, 18.928], [-1.045, 1.248, 18.879], [0.694, 8.221, 18.923], [1.037, 5.42, 18.894], [-1.41, 4.026, 18.955], [-3.834, 2.653, 18.902], [-2.079, 9.604, 18.924], [-1.749, 6.812, 18.93], [-4.18, 5.418, 18.944], [-6.61, 4.037, 18.942], [-4.52, 8.202, 18.923]]}, "structure_relaxed_in_r2scan": {"lattice_angstrom": [[4.176, 8.351, 0.0], [-8.351, 4.176, 0.0], [-2.203, 3.758, 35.995]], "species": ["Mo", "Mo", "Mo", "Mo", "Mo", "Mo", "Mo", "Mo", "Mo", "Mo", "Mo", "Mo", "Ga", "Mo", "Mo", "Mo", "Mo", "Ga", "Ga", "Mo", "Mo", "Mo", "Mo", "Mo", "Sb", "Sb", "Sb", "Sb", "Sb", "Sb", "Ga", "Ga", "Ga", "Ga", "Ga", "As", "As", "As", "As", "As", "Ga", "Ga", "Ga", "Ga", "Ga", "Sb", "Sb", "Sb", "Sb", "Sb", "Ga", "Ga", "Ga", "Ga", "Ga", "As", "As", "As", "As", "As", "Ga", "Ga", "Ga", "Ga", "Ga", "Sb", "Sb", "Sb", "Sb", "Sb", "Ga", "Ga", "Ga", "Ga", "Ga", "As", "As", "As", "As", "As", "Ga", "Ga", "Ga", "Ga", "Ga", "Sb", "Sb", "Sb", "Sb", "Sb", "Ga", "Ga", "Ga", "Ga", "Ga", "Ga", "As", "As", "As", "As", "As", "Mo", "Mo", "Mo", "Mo", "Mo", "Mo", "Mo", "Ga", "Mo", "Ga", "Mo", "Mo", "Mo", "Mo", "Mo", "Mo", "Mo", "Mo", "Mo", "Mo", "Mo", "Mo", "Mo", "Mo", "Mo", "Mo", "Mo", "Mo", "Mo", "Mo", "Mo", "Mo", "Mo", "Mo", "Mo", "Mo", "Mo", "Mo", "Mo", "Mo", "Mo", "Mo", "Mo", "Mo", "Mo", "Mo", "Mo", "Mo"], "cartesian_positions_angstrom": [[-4.024, 7.924, -15.048], [-6.137, 3.756, -15.019], [1.491, 5.177, -14.996], [-3.714, 5.118, -15.003], [-0.581, 0.995, -14.947], [-0.903, 3.738, -14.952], [-1.316, 6.522, -14.941], [-6.485, 6.542, -14.897], [-1.604, 9.32, -14.956], [-4.407, 10.737, -14.894], [-3.345, 2.381, -14.866], [1.176, 7.944, -14.899], [-5.361, 8.504, -12.915], [0.092, 5.926, -12.874], [-4.999, 5.747, -12.868], [-3.006, 10.067, -12.85], [-4.859, 3.061, -12.824], [-2.314, 4.433, -12.811], [-7.466, 4.506, -12.764], [0.507, 3.137, -12.769], [-0.263, 8.629, -12.738], [-2.723, 7.3, -12.842], [2.579, 7.27, -12.758], [-1.944, 1.533, -12.7], [1.421, 5.085, -10.718], [-1.135, 6.845, -10.577], [-3.746, 2.049, -10.489], [-4.09, 10.417, -10.375], [-0.354, 2.06, -10.373], [-4.183, 6.339, -10.333], [-4.049, 4.199, -8.77], [-4.191, 12.513, -8.757], [-4.259, 8.382, -8.646], [-0.077, 8.472, -8.669], [0.0, 4.031, -8.559], [-6.226, 4.16, -7.398], [2.078, 4.11, -7.185], [2.069, 8.292, -7.344], [-2.086, 4.208, -7.23], [-2.142, 8.424, -7.267], [-2.091, 10.497, -5.912], [-6.251, 6.176, -5.901], [2.08, 6.246, -5.897], [-2.091, 2.051, -5.925], [-2.09, 6.321, -5.898], [-4.176, 2.088, -4.326], [-4.176, 6.264, -4.326], [-4.176, 10.439, -4.326], [0.0, 2.088, -4.326], [0.0, 6.264, -4.326], [-4.176, 4.176, -2.748], [-4.176, 8.351, -2.748], [0.0, 0.0, -2.748], [0.0, 4.176, -2.748], [0.0, 8.351, -2.748], [-6.264, 4.176, -1.374], [2.088, 4.176, -1.374], [2.088, 8.351, -1.374], [-2.088, 4.176, -1.374], [-2.088, 8.351, -1.374], [-2.088, 10.439, 0.0], [-6.264, 6.264, 0.0], [2.088, 6.264, 0.0], [-2.088, 2.088, 0.0], [-2.088, 6.264, 0.0], [-4.176, 2.088, 1.579], [-4.176, 6.264, 1.579], [-4.176, 10.439, 1.579], [0.0, 2.088, 1.579], [0.0, 6.264, 1.579], [-4.176, 4.176, 3.158], [-4.176, 8.351, 3.158], [0.0, 0.0, 3.158], [0.0, 4.176, 3.158], [0.0, 8.351, 3.158], [-6.264, 4.176, 4.531], [2.088, 4.176, 4.531], [2.088, 8.351, 4.531], [-2.088, 4.176, 4.531], [-2.088, 8.351, 4.531], [-2.114, 10.437, 5.961], [-6.161, 6.257, 5.842], [2.03, 6.287, 5.959], [-2.154, 2.097, 5.854], [-2.083, 6.256, 5.998], [0.038, 2.139, 7.221], [-4.183, 2.683, 7.508], [-4.164, 5.612, 7.555], [-4.28, 10.032, 7.512], [0.004, 6.508, 7.7], [-3.972, 12.447, 8.503], [0.094, 4.145, 8.876], [-3.577, 6.185, 10.151], [0.46, 7.661, 10.194], [-4.144, 2.273, 10.17], [-5.062, 9.888, 10.15], [-2.379, 8.691, 10.262], [-6.414, 7.527, 10.261], [2.76, 8.855, 10.281], [-1.854, 3.793, 10.334], [-6.654, 3.593, 10.399], [-2.384, 1.965, 12.2], [-3.416, 10.217, 12.237], [0.053, 3.301, 12.265], [-0.654, 8.948, 12.248], [-8.044, 4.693, 12.26], [2.148, 7.413, 12.331], [-2.863, 4.774, 12.374], [-0.346, 6.076, 12.343], [-3.088, 7.439, 12.405], [-5.542, 6.102, 12.4], [-5.194, 3.346, 12.398], [-5.959, 8.942, 12.398], [-1.042, 1.236, 14.441], [0.712, 8.191, 14.42], [-1.393, 4.023, 14.433], [-2.069, 9.589, 14.474], [-6.602, 4.04, 14.468], [-4.843, 11.005, 14.462], [-4.536, 8.184, 14.456], [-3.812, 2.624, 14.503], [-6.994, 6.805, 14.496], [1.043, 5.404, 14.52], [-1.721, 6.846, 14.512], [-4.185, 5.41, 14.587], [-3.466, 10.287, 16.618], [-5.566, 6.11, 16.671], [-7.998, 4.721, 16.684], [2.09, 7.508, 16.643], [-5.908, 8.906, 16.682], [-0.002, 3.332, 16.681], [-2.424, 1.945, 16.624], [-0.684, 8.898, 16.672], [-0.351, 6.11, 16.66], [-2.766, 4.739, 16.688], [-5.219, 3.326, 16.696], [-3.123, 7.515, 16.694], [-4.862, 10.984, 18.828], [-6.953, 6.809, 18.848], [-1.043, 1.242, 18.835], [0.7, 8.218, 18.853], [1.048, 5.427, 18.827], [-1.398, 4.035, 18.886], [-3.809, 2.656, 18.856], [-2.084, 9.602, 18.841], [-1.731, 6.82, 18.862], [-4.178, 5.423, 18.872], [-6.602, 4.028, 18.9], [-4.51, 8.189, 18.867]]}}, {"contact_face": "(100)", "contact_strains_percent": [4.8, 4.8], "area_angstrom2": 87.2, "formula": "As24Ga43Mo72Sb20", "electron_barrier_eV": 0.29, "hole_barrier_eV": 0.13, "interface_energy_J_per_m2": 1.2, "rough_electron_barriers_at_the_semiconductors_upper_and_lower_faces_from_the_field_in_its_middle_eV": [0.08, 0.49], "k_mesh": [4, 4, 1], "largest_force_eV_per_angstrom": 0.115, "relaxation_settled": true, "thickest_mixed_layer_angstrom": 0.0, "contact_atoms": 72, "contact_atoms_over_3.6_angstrom_from_the_semiconductors": 40, "structure_from_the_learned_potential": {"lattice_angstrom": [[4.176, 8.351, 0.0], [-8.351, 4.176, 0.0], [3.449, -1.392, 38.73]], "species": ["Mo", "Mo", "Mo", "Mo", "Mo", "Mo", "Mo", "Mo", "Mo", "Mo", "Mo", "Mo", "Mo", "Mo", "Mo", "Mo", "Mo", "Mo", "Mo", "Mo", "Mo", "Mo", "Mo", "Mo", "As", "As", "As", "As", "Ga", "Ga", "Ga", "Ga", "Ga", "Sb", "Sb", "Sb", "Sb", "Sb", "Ga", "Ga", "Ga", "Ga", "Ga", "As", "As", "As", "As", "As", "Ga", "Ga", "Ga", "Ga", "Ga", "Sb", "Sb", "Sb", "Sb", "Sb", "Ga", "Ga", "Ga", "Ga", "Ga", "As", "As", "As", "As", "As", "Ga", "Ga", "Ga", "Ga", "Ga", "Sb", "Sb", "Sb", "Sb", "Sb", "Ga", "Ga", "Ga", "Ga", "Ga", "As", "As", "As", "As", "As", "Ga", "Ga", "Ga", "Ga", "Ga", "Sb", "Sb", "Sb", "Sb", "Sb", "Ga", "Ga", "Ga", "Ga", "Ga", "As", "Ga", "Ga", "Ga", "As", "As", "As", "As", "Mo", "Mo", "Mo", "Mo", "Mo", "Mo", "Mo", "Mo", "Mo", "Mo", "Mo", "Mo", "Mo", "Mo", "Mo", "Mo", "Mo", "Mo", "Mo", "Mo", "Mo", "Mo", "Mo", "Mo", "Mo", "Mo", "Mo", "Mo", "Mo", "Mo", "Mo", "Mo", "Mo", "Mo", "Mo", "Mo", "Mo", "Mo", "Mo", "Mo", "Mo", "Mo", "Mo", "Mo", "Mo", "Mo", "Mo", "Mo"], "cartesian_positions_angstrom": [[-4.589, 4.694, -17.336], [-5.623, 7.821, -17.338], [-2.509, 8.872, -17.334], [-3.541, 11.993, -17.336], [-1.462, 5.734, -17.322], [0.63, 9.914, -17.326], [-0.41, 2.598, -17.324], [1.688, 6.779, -17.322], [-0.401, 7.842, -15.812], [0.626, 4.671, -15.808], [-2.509, 3.628, -15.79], [2.727, 8.881, -15.794], [-6.68, 5.736, -15.762], [-1.451, 10.954, -15.762], [-3.548, 6.779, -15.743], [-4.581, 9.91, -15.727], [-4.578, 4.66, -14.299], [-5.654, 7.854, -14.299], [-3.548, 12.04, -14.3], [-2.46, 8.837, -14.293], [-1.421, 5.725, -14.292], [-0.419, 2.628, -14.271], [1.635, 6.791, -14.279], [0.647, 9.895, -14.266], [-0.462, 7.804, -13.064], [0.696, 4.705, -13.064], [2.754, 8.736, -13.051], [-2.537, 3.79, -13.042], [-6.582, 5.73, -12.884], [-1.547, 10.986, -12.883], [-3.704, 6.839, -12.826], [-4.363, 9.858, -12.77], [-2.022, 2.075, -11.238], [-0.282, 10.427, -10.284], [0.406, 2.1, -10.281], [-0.322, 6.263, -10.219], [-5.084, 10.351, -10.213], [-3.304, 6.345, -10.161], [-4.172, 12.449, -8.828], [-4.121, 8.424, -8.716], [-4.093, 4.182, -8.739], [0.062, 4.186, -8.62], [-0.08, 8.328, -8.603], [-6.246, 4.185, -7.381], [2.143, 4.145, -7.269], [2.095, 8.373, -7.341], [-2.058, 4.119, -7.27], [-2.12, 8.425, -7.211], [-2.08, 10.512, -5.903], [-6.27, 6.236, -5.925], [2.095, 6.274, -5.937], [-2.091, 2.053, -5.902], [-2.094, 6.26, -5.919], [-4.176, 2.088, -4.326], [-4.176, 6.264, -4.326], [-4.176, 10.439, -4.326], [0.0, 2.088, -4.326], [0.0, 6.264, -4.326], [-4.176, 4.176, -2.748], [-4.176, 8.351, -2.748], [0.0, 0.0, -2.748], [0.0, 4.176, -2.748], [0.0, 8.351, -2.748], [-6.264, 4.176, -1.374], [2.088, 4.176, -1.374], [2.088, 8.351, -1.374], [-2.088, 4.176, -1.374], [-2.088, 8.351, -1.374], [-2.088, 10.439, 0.0], [-6.264, 6.264, 0.0], [2.088, 6.264, 0.0], [-2.088, 2.088, 0.0], [-2.088, 6.264, 0.0], [-4.176, 2.088, 1.579], [-4.176, 6.264, 1.579], [-4.176, 10.439, 1.579], [0.0, 2.088, 1.579], [0.0, 6.264, 1.579], [-4.176, 4.176, 3.158], [-4.176, 8.351, 3.158], [0.0, 0.0, 3.158], [0.0, 4.176, 3.158], [0.0, 8.351, 3.158], [-6.264, 4.176, 4.531], [2.088, 4.176, 4.531], [2.088, 8.351, 4.531], [-2.088, 4.176, 4.531], [-2.088, 8.351, 4.531], [-2.1, 10.432, 5.918], [-6.314, 6.239, 5.855], [2.106, 6.286, 5.916], [-2.1, 2.112, 5.922], [-2.018, 6.257, 5.925], [-4.211, 6.208, 7.371], [-0.018, 10.41, 7.526], [-4.172, 10.525, 7.561], [0.005, 2.101, 7.547], [0.08, 6.256, 7.622], [-4.942, 8.304, 8.694], [0.964, 4.116, 8.985], [-4.628, 4.196, 9.008], [0.579, 8.406, 9.139], [3.97, 8.437, 9.275], [-6.294, 3.32, 10.84], [-2.128, 1.206, 10.88], [0.925, 2.299, 10.971], [-0.141, 5.371, 10.986], [-3.098, 4.321, 10.961], [-1.179, 8.473, 10.972], [-4.262, 7.476, 10.974], [2.968, 6.395, 11.017], [-0.024, 0.115, 12.032], [-5.292, 5.379, 12.138], [-3.201, 9.603, 12.177], [-2.233, 6.448, 12.183], [0.941, 7.452, 12.204], [-4.311, 2.249, 12.248], [-1.185, 3.268, 12.257], [2.033, 4.34, 12.264], [-2.167, 1.213, 13.71], [-6.356, 3.294, 13.706], [0.966, 2.237, 13.738], [-3.248, 4.33, 13.734], [3.031, 6.442, 13.742], [-0.085, 5.379, 13.759], [-1.12, 8.528, 13.742], [-4.28, 7.498, 13.741], [-0.095, 0.172, 15.216], [-5.319, 5.386, 15.242], [-3.222, 9.56, 15.241], [-2.175, 6.424, 15.248], [0.956, 7.477, 15.27], [-4.262, 2.253, 15.267], [-1.131, 3.293, 15.284], [1.991, 4.344, 15.285], [0.952, 2.256, 16.796], [-6.354, 3.3, 16.781], [-3.22, 4.342, 16.794], [-2.177, 1.211, 16.787], [3.041, 6.431, 16.798], [-4.267, 7.473, 16.795], [-1.134, 8.519, 16.802], [-0.09, 5.388, 16.804], [-1.135, 3.3, 18.339], [-0.088, 0.166, 18.321], [-5.311, 5.386, 18.327], [-4.27, 2.256, 18.331], [0.954, 7.476, 18.336], [2.0, 4.342, 18.34], [-3.223, 9.564, 18.328], [-2.181, 6.433, 18.329], [-3.223, 4.343, 19.888], [-2.181, 1.213, 19.887], [0.952, 2.256, 19.878], [-6.354, 3.296, 19.872], [-1.134, 8.52, 19.898], [-0.094, 5.389, 19.897], [3.039, 6.432, 19.873], [-4.264, 7.476, 19.874]]}, "structure_relaxed_in_r2scan": {"lattice_angstrom": [[4.176, 8.351, 0.0], [-8.351, 4.176, 0.0], [3.449, -1.398, 38.607]], "species": ["Mo", "Mo", "Mo", "Mo", "Mo", "Mo", "Mo", "Mo", "Mo", "Mo", "Mo", "Mo", "Mo", "Mo", "Mo", "Mo", "Mo", "Mo", "Mo", "Mo", "Mo", "Mo", "Mo", "Mo", "As", "As", "As", "As", "Ga", "Ga", "Ga", "Ga", "Ga", "Sb", "Sb", "Sb", "Sb", "Sb", "Ga", "Ga", "Ga", "Ga", "Ga", "As", "As", "As", "As", "As", "Ga", "Ga", "Ga", "Ga", "Ga", "Sb", "Sb", "Sb", "Sb", "Sb", "Ga", "Ga", "Ga", "Ga", "Ga", "As", "As", "As", "As", "As", "Ga", "Ga", "Ga", "Ga", "Ga", "Sb", "Sb", "Sb", "Sb", "Sb", "Ga", "Ga", "Ga", "Ga", "Ga", "As", "As", "As", "As", "As", "Ga", "Ga", "Ga", "Ga", "Ga", "Sb", "Sb", "Sb", "Sb", "Sb", "Ga", "Ga", "Ga", "Ga", "Ga", "As", "Ga", "Ga", "Ga", "As", "As", "As", "As", "Mo", "Mo", "Mo", "Mo", "Mo", "Mo", "Mo", "Mo", "Mo", "Mo", "Mo", "Mo", "Mo", "Mo", "Mo", "Mo", "Mo", "Mo", "Mo", "Mo", "Mo", "Mo", "Mo", "Mo", "Mo", "Mo", "Mo", "Mo", "Mo", "Mo", "Mo", "Mo", "Mo", "Mo", "Mo", "Mo", "Mo", "Mo", "Mo", "Mo", "Mo", "Mo", "Mo", "Mo", "Mo", "Mo", "Mo", "Mo"], "cartesian_positions_angstrom": [[-4.592, 4.697, -17.283], [-5.62, 7.817, -17.291], [-2.514, 8.868, -17.286], [-3.544, 11.988, -17.287], [-1.462, 5.732, -17.276], [0.632, 9.906, -17.284], [-0.41, 2.593, -17.281], [1.69, 6.78, -17.277], [-0.398, 7.837, -15.765], [0.626, 4.67, -15.759], [-2.508, 3.616, -15.745], [2.732, 8.886, -15.755], [-6.682, 5.736, -15.726], [-1.444, 10.948, -15.726], [-3.55, 6.78, -15.729], [-4.574, 9.907, -15.722], [-4.591, 4.66, -14.314], [-5.656, 7.842, -14.309], [-3.552, 12.022, -14.31], [-2.451, 8.824, -14.299], [-1.405, 5.718, -14.283], [-0.459, 2.646, -14.229], [1.608, 6.786, -14.27], [0.69, 9.876, -14.237], [-0.467, 7.807, -12.995], [0.709, 4.697, -13.0], [2.782, 8.706, -13.015], [-2.571, 3.807, -13.009], [-6.582, 5.701, -12.814], [-1.56, 10.992, -12.805], [-3.726, 6.839, -12.778], [-4.354, 9.842, -12.747], [-2.023, 2.066, -11.267], [-0.305, 10.419, -10.318], [0.432, 2.106, -10.325], [-0.327, 6.264, -10.22], [-5.085, 10.359, -10.25], [-3.297, 6.345, -10.188], [-4.169, 12.448, -8.84], [-4.13, 8.421, -8.725], [-4.101, 4.186, -8.755], [0.072, 4.2, -8.617], [-0.087, 8.319, -8.596], [-6.247, 4.188, -7.38], [2.15, 4.137, -7.263], [2.1, 8.377, -7.347], [-2.064, 4.11, -7.281], [-2.129, 8.429, -7.21], [-2.078, 10.514, -5.901], [-6.272, 6.233, -5.921], [2.094, 6.271, -5.94], [-2.09, 2.051, -5.904], [-2.092, 6.26, -5.927], [-4.176, 2.088, -4.326], [-4.176, 6.264, -4.326], [-4.176, 10.439, -4.326], [0.0, 2.088, -4.326], [0.0, 6.264, -4.326], [-4.176, 4.176, -2.748], [-4.176, 8.351, -2.748], [0.0, 0.0, -2.748], [0.0, 4.176, -2.748], [0.0, 8.351, -2.748], [-6.264, 4.176, -1.374], [2.088, 4.176, -1.374], [2.088, 8.351, -1.374], [-2.088, 4.176, -1.374], [-2.088, 8.351, -1.374], [-2.088, 10.439, 0.0], [-6.264, 6.264, 0.0], [2.088, 6.264, 0.0], [-2.088, 2.088, 0.0], [-2.088, 6.264, 0.0], [-4.176, 2.088, 1.579], [-4.176, 6.264, 1.579], [-4.176, 10.439, 1.579], [0.0, 2.088, 1.579], [0.0, 6.264, 1.579], [-4.176, 4.176, 3.158], [-4.176, 8.351, 3.158], [0.0, 0.0, 3.158], [0.0, 4.176, 3.158], [0.0, 8.351, 3.158], [-6.264, 4.176, 4.531], [2.088, 4.176, 4.531], [2.088, 8.351, 4.531], [-2.088, 4.176, 4.531], [-2.088, 8.351, 4.531], [-2.091, 10.432, 5.924], [-6.307, 6.239, 5.867], [2.129, 6.288, 5.912], [-2.102, 2.122, 5.94], [-2.016, 6.256, 5.928], [-4.196, 6.247, 7.388], [-0.023, 10.435, 7.552], [-4.16, 10.553, 7.573], [0.018, 2.125, 7.565], [0.097, 6.299, 7.592], [-4.942, 8.351, 8.74], [0.93, 4.159, 9.03], [-4.628, 4.249, 9.046], [0.584, 8.409, 9.174], [4.005, 8.458, 9.305], [-6.316, 3.277, 10.848], [-2.111, 1.228, 10.874], [0.939, 2.235, 10.992], [-0.172, 5.368, 10.972], [-3.089, 4.286, 10.973], [-1.196, 8.453, 10.968], [-4.252, 7.416, 10.98], [2.967, 6.419, 11.031], [-0.042, 0.106, 12.106], [-5.273, 5.35, 12.15], [-3.243, 9.557, 12.172], [-2.242, 6.429, 12.228], [0.939, 7.458, 12.219], [-4.339, 2.241, 12.225], [-1.166, 3.238, 12.329], [1.986, 4.323, 12.221], [-2.17, 1.18, 13.721], [-6.358, 3.272, 13.711], [0.951, 2.217, 13.759], [-3.236, 4.303, 13.745], [3.025, 6.406, 13.738], [-0.07, 5.352, 13.748], [-1.141, 8.507, 13.736], [-4.323, 7.48, 13.742], [-0.104, 0.146, 15.212], [-5.319, 5.362, 15.214], [-3.225, 9.55, 15.222], [-2.186, 6.412, 15.224], [0.946, 7.462, 15.241], [-4.263, 2.232, 15.243], [-1.138, 3.286, 15.282], [1.994, 4.333, 15.254], [0.948, 2.242, 16.772], [-6.353, 3.286, 16.751], [-3.226, 4.333, 16.759], [-2.183, 1.201, 16.763], [3.033, 6.425, 16.763], [-4.267, 7.464, 16.761], [-1.134, 8.51, 16.755], [-0.097, 5.378, 16.767], [-1.138, 3.291, 18.301], [-0.09, 0.156, 18.274], [-5.314, 5.381, 18.275], [-4.272, 2.246, 18.286], [0.949, 7.464, 18.288], [1.992, 4.332, 18.29], [-3.221, 9.557, 18.278], [-2.182, 6.424, 18.28], [-3.231, 4.339, 19.83], [-2.176, 1.196, 19.833], [0.955, 2.245, 19.837], [-6.362, 3.291, 19.83], [-1.142, 8.511, 19.827], [-0.092, 5.373, 19.827], [3.043, 6.422, 19.835], [-4.27, 7.471, 19.838]]}}], "notes_on_the_results": {"notes": ["at electron barriers under 0.19 eV the Fermi level is inside r²SCAN's own conduction band, whose electrons may hold the barrier up", "at hole barriers under −0.03 eV the Fermi level is inside r²SCAN's own valence band, whose holes may hold the barrier up", "the search could add or remove atoms at the chemical potentials given, as if from a reservoir, and the interface energy includes what that gained; had the two crystals been their only source, with pure elements left over or the alloy's proportions shifted, the same cells would give 1.31 J/m², or less if those elements reacted in turn", "along (001) this ordered alloy is a stack of pure planes, and the search tried only three of each face's four endings, so which parent compound's layer meets the contact, and a surplus of up to a plane, may come from that limit or from only a slight preference"]}, "run_times": ["structure search with the learned potential PET-MAD, 11 runs (93 to 194 atoms): 301 to 964 s each on 16 vCPUs (AMD EPYC).", "r²SCAN relaxation in our DFT code, 3 runs (149 to 160 atoms): 462 to 709 s each on 16 vCPUs (Intel Xeon).", "r²SCAN single point in our DFT code (160 atoms): 1,073 s on 60 vCPUs (Intel Xeon).", "r²SCAN relaxation in our DFT code (192 atoms): 600 s on 60 vCPUs (Intel Xeon).", "r²SCAN single point in our DFT code, 3 runs (149 to 192 atoms): 176 to 298 s each on 60 vCPUs (Intel Xeon)."]}